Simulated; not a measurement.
{"formula": "Na2Al2Si3O10·3H2O", "space_group": "Cc", "property": "orbital make-up of the electronic states", "method": {"name": "r²SCAN, with Löwdin's projections of the states", "program": "our DFT code", "known_error": "In our tests on 61 crystals, our DFT code and VASP agreed within 0.05 eV on a centre and 1 point on a share nine times in ten, but another choice of orbitals often changes a share by 10 to 60% of itself, and typically moves a centre by 0.1 eV, or by 0.3 for an early metal's d and 0.7 for a metal's p."}, "notes": ["Our DFT code projects the states on free atoms' orbitals, made orthogonal by Löwdin's method, and our own script averages over energy, so counts and shares are approximate.", "A shell's centre is the mean energy of the middle 80% of its filled states, over all its element's atoms, and its marks are the means around their 10% and 90% points. Its count includes its share of the bonds, so a formally empty shell has one too.", "What a shell has below the lowest energy that is counted, as in the 2s bands of N, O and F, is left out, so its count can be short.", "Energies are from the valence-band top, and states are counted down to −12 eV. A shell may have gaps between its marks, so its centre is a mean and needn't be a level. Weight in a distant band can pull a mark far out, and the centre too.", "The shares of the highest filled and the lowest empty state are means over any states that are degenerate with them. Those within 0.3 eV can differ, since a flatter band nearby can outweigh that state.", "The remaining notes are on the crystal's structure and ground state.", "The gap in r²SCAN is typically 20 to 30% too narrow, by our tests."], "caution": "Some of these results are doubtful; see the notes after them.", "structure": {"cell": {"a": 6.478, "b": 19.244, "c": 9.928, "beta": 111.26}, "sites": [["Na", "4a", 0, 0.1211, 0], ["Na", "4a", 0.176, 0.3289, 0.6725], ["Al", "4a", 0.1821, 0.2155, 0.432], ["Al", "4a", 0.2784, 0.0411, 0.6108], ["H", "4a", 0.1068, 0.459, 0.5221], ["H", "4a", 0.3129, 0.4719, 0.6573], ["H", "4a", 0.3568, 0.1368, 0.8958], ["H", "4a", 0.3217, 0.2113, 0.9424], ["H", "4a", 0.5784, 0.4875, 0.352], ["H", "4a", 0.3695, 0.5032, 0.3825], ["Si", "4a", 0.0637, 0.3302, 0.2071], ["Si", "4a", 0.3267, 0.3649, 0.9982], ["Si", "4a", 0.3644, 0.0803, 0.3315], ["O", "4a", 0.0158, 0.0778, 0.5526], ["O", "4a", 0.1228, 0.3979, 0.8605], ["O", "4a", 0.2016, 0.2974, 0.3637], ["O", "4a", 0.3205, 0.1623, 0.9692], ["O", "4a", 0.2254, 0.1503, 0.3248], ["O", "4a", 0.2449, 0.4371, 0.5824], ["O", "4a", 0.2334, 0.3404, 0.1207], ["O", "4a", 0.2661, 0.0414, 0.1783], ["O", "4a", 0.3581, 0.0288, 0.4598], ["O", "4a", 0.4617, 0.0969, 0.735], ["O", "4a", 0.365, 0.2215, 0.6121], ["O", "4a", 0.4248, 0.4727, 0.3253], ["O", "4a", 0.4096, 0.2976, 0.931]], "relaxed_in": "r²SCAN", "starting_structure": "a calculated one from the Materials Project"}, "values": {"filled_shells": {"Al 3p": {"electrons_per_atom": 0.7, "centre_eV": -3.44, "lower_mark_eV": -5.3, "upper_mark_eV": -1.3}, "H 1s": {"electrons_per_atom": 0.4, "centre_eV": -6.37, "lower_mark_eV": -7.0, "upper_mark_eV": -3.7}, "Si 3p": {"electrons_per_atom": 0.9, "centre_eV": -4.11, "lower_mark_eV": -6.2, "upper_mark_eV": -1.8}, "O 2p": {"electrons_per_atom": 5.2, "centre_eV": -2.58, "lower_mark_eV": -6.2, "upper_mark_eV": -0.6}}, "shares_within_0.3_eV_of_the_valence_band_top_percent": {"O 2p": 98, "the rest": 1}, "shares_within_0.3_eV_of_the_conduction_band_bottom_percent": {"H 1s": 10, "O 2p": 3, "Al 3p": 2, "Si 3p": 1, "the rest": 84}, "shares_of_the_highest_filled_state_percent": {"O 2p": 99, "the rest": 1}, "shares_of_the_lowest_empty_state_percent": {"H 1s": 10, "O 2p": 1, "Si 3p": 1, "Al 3p": 1, "the rest": 87}}, "ground_state": {"method": "r²SCAN", "program": "our DFT code", "energy_above_hull_meV_per_atom": 28, "magnetic_order": "none"}, "notes_on_the_results": {"notes": ["The rest of the states lies in shells that aren't named, such as most elements' outer s, or in no orbital, as between the atoms. At the conduction-band bottom it is so large that the named shells are a poor description. Most metals' empty p shells aren't projected on, so their neighbours' counts and shares take in part of that weight.", "The remaining notes are on the crystal's structure and ground state.", "The crystal's relaxation moved far from the starting structure."]}, "run_times": {"this_property": ["Our DFT code, r²SCAN single point with density of states (52 atoms, 75 k-points, 600-point k-mesh for the density of states): 4.8 min on 16 vCPUs (AMD EPYC)."]}}